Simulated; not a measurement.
{"formula": "Ca3Co(CN)3", "space_group": "P6_3/m", "property": "band gap under pressure", "method": {"name": "r²SCAN, from cells of slightly less and more volume with the shape and atoms relaxed, at 0 K", "program": "dft", "known_error": "In our tests of r²SCAN on nine mostly stiff crystals without moments, the gap's dE/d ln V was on average 1.0 eV from the measured one and its dE/dP 7 meV per GPa, though a soft crystal's error per GPa can be many times that."}, "notes": ["The remaining notes are on the crystal's structure and ground state.", "The gap in r²SCAN is typically 20 to 30% too narrow, by our tests."], "caution": "Some of these results are doubtful; see the notes after them.", "values": {"gap_slope_with_pressure_meV_per_GPa": 0.3, "gap_slope_with_log_volume_eV": -0.02, "least_direct_gap_slope_with_log_volume_eV": -1.58, "hydrostatic_bulk_modulus_GPa": 76.1}, "structure": {"cell": {"a": 8.342, "c": 5.039}, "sites": [["Ca", "6h", 0.3622, 0.0591, 0.25], ["Co", "2c", "1/3", "2/3", 0.25], ["C", "6h", 0.1417, 0.6953, 0.25], ["N", "6h", 0.0161, 0.7328, 0.25]], "relaxed_in": "r²SCAN", "starting_structure": "a guess, made by putting other elements into another crystal's structure, and relaxing or resizing it with learned potentials"}, "ground_state": {"method": "r²SCAN", "program": "dft", "energy_above_hull_meV_per_atom": 0, "band_gap_eV": 1.19, "magnetic_order": "none"}, "notes_on_the_results": {"notes": ["With 2% less and more volume (steps of 0.02 in ln V), and the shape and atoms relaxed, the pressure changes by +1.58 and −1.46 GPa, which is a bulk modulus of 76.1 GPa. Each 1% of volume changes a by 0.31% and c by 0.37%.", "The r²SCAN gap changes by +3 meV when squeezed and by +2 meV when stretched, so dE/d ln V is −0.02 eV and dE/dP is 0.3 meV per GPa. The two sides differ, so that slope is rough.", "The least direct gap changes by +35 meV when squeezed and by −29 meV when stretched, so its dE/d ln V is −1.58 eV and its dE/dP is 20.8 meV per GPa.", "A slope of under 1 eV in the volume is within the method's error, so even its sign is unsure."]}, "run_times": {"this_property": ["r²SCAN relaxation in a fixed cell, 5 runs (20 atoms, 200 k-points): from 9 s (1 step) to 22 s (6 steps) on 16 vCPUs (AMD EPYC), summing to 72 s.", "r²SCAN single point with band energies, 2 runs (20 atoms, 45 k-points, bands at 30 k-points): 21 s each on 4 vCPUs (AMD EPYC).", "r²SCAN single point with band energies (20 atoms, 45 k-points, bands at 30 k-points): 9 s on 16 vCPUs (AMD EPYC).", "Together these used 24 vCPU-minutes."]}}